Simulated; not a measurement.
{"formula": "BeAl2Po4", "space_group": "I-4", "property": "relaxed structure and formation energy", "method": {"name": "r²SCAN+rVV10", "program": "our DFT code", "known_error": "On compounds with a large volume per atom in our tests, it missed measured formation enthalpies by 0.06 eV per atom and volumes by 1.7% on average."}, "notes": ["A learned potential took the relaxation's first steps, and DFT finished it. No distortion of lower symmetry was looked for, except any that an order of spins or orbitals brings, so the crystal may be unstable against one.", "The values with spin–orbit coupling rest on a further run, with no atom moved. All the others leave it out. In our tests on six compounds, our DFT code and VASP differed by 0.01 eV per atom on average in the coupling's effect on the formation energy.", "The hull is built from a list of measured and predicted phases of these elements, in the same method. Most of those were relaxed by a learned potential and then loosely by DFT, which in a few left the potential's cell as it was.", "Without spin–orbit coupling, which lowers free atoms of Tl, Pb, Bi and Po, the cohesive energy is too high.", "The density takes Po's mass number as 209.", "A label such as Al1 counts that element's sites, in the structure's order.", "Our list of phases has no other structure of this formula, so none was compared.", "Nearly all the compounds of Po from which the hull is built are copies of like elements' compounds, so a missing competing phase is likelier than usual.", "Polonium has no stable isotope, so this crystal is radioactive.", "Without spin–orbit coupling, the gap in r²SCAN+rVV10 of a compound of Pb, Bi or Po can be far wider than the real one, as it is in PbTe and Bi₂Te₃.", "With spin–orbit coupling a gap in r²SCAN+rVV10 is usually too narrow, so it needn't be nearer the real one than the gap without."], "structure": {"cell": {"a": 6.035, "c": 12.092}, "sites": [["Be", "2a", 0, 0, 0], ["Al", "2b", 0, 0, 0.5], ["Al", "2c", 0, 0.5, 0.25], ["Po", "8g", 0.2164, 0.2581, 0.8703]], "relaxed_in": "r²SCAN+rVV10", "before_relaxation": {"source": "a guess, made by putting other elements into another crystal's structure, with its cell estimated from like compounds, by learned potentials and a fit to DFT's volumes", "space_group": "I-4", "cell": {"a": 6.079, "c": 12.166}, "sites": [["Be", "2a", 0, 0, 0], ["Al", "2b", 0, 0, 0.5], ["Al", "2c", 0, 0.5, 0.25], ["Po", "8g", 0.2219, 0.2553, 0.872]]}}, "values": {"formation_energy_eV_per_atom": -0.235, "energy_above_hull_meV_per_atom": 0, "cohesive_energy_eV_per_atom": 3.26, "band_gap_eV": 1.4, "gap_is_direct": true, "least_direct_gap_eV": 1.4, "density_g_per_cm3": 6.78, "volume_Å3_per_atom": 31.46, "magnetic_order": "none", "formation_energy_with_spin_orbit_eV_per_atom": -0.117, "band_gap_with_spin_orbit_eV": 0.61, "least_direct_gap_with_spin_orbit_eV": 0.61, "dimensions_of_bonding": 3, "is_polar": false, "nearest_neighbours_Å": {"Be–Po": 2.57, "Al–Po": 2.73}, "neighbours": {"Be": "4 Po at 2.57 Å [tetrahedron, angles 105 to 112°]", "Al1": "4 Po at 2.74 Å [tetrahedron]", "Al2": "4 Po at 2.73 Å [tetrahedron, angles 106 to 116°]", "Po": "1 Be at 2.57 Å and 2 Al at 2.73 and 2.74 Å"}, "shortest_distances_of_other_pairs_Å": {"Po–Po": 3.92}, "lowest_mixture_of_other_formulas": [{"formula": "Al2Po3", "space_group": "P2_1/c", "share_of_atoms": 0.714, "formation_energy_eV_per_atom": -0.274, "structure_is_by_analogy": true}, {"formula": "BePo", "space_group": "F-43m", "share_of_atoms": 0.286, "formation_energy_eV_per_atom": -0.116, "structure_is_by_analogy": true}], "energy_above_that_mixture_meV_per_atom": -6}, "notes_on_the_results": {"notes": ["The formation energy is relative to hcp Be, fcc Al and simple cubic Po.", "The relaxed crystal is itself among the listed phases, one built by analogy with a form of ZnAl₂Te₄.", "No moments survive from a start with parallel spins.", "The band gap is direct, at Γ."]}, "run_times": {"relaxation_and_ground_state": ["The learned potential PET-MAD, first guess at the structure, which DFT may not use (7 atoms): 15 s on 4 vCPUs (AMD EPYC).", "Our DFT code, r²SCAN+rVV10 single point, 3 runs (7 atoms): from 18 s (200 k-points) to 73 s (4×4×4 k-mesh, spin-polarised) on 4 vCPUs, summing to 1.9 min.", "Our DFT code, r²SCAN+rVV10 relaxation (7 atoms, 4×4×4 k-mesh, 8 steps): 2.8 min on 4 vCPUs (Intel Xeon).", "Our DFT code, r²SCAN+rVV10 single point with band energies, 2 runs (7 atoms, 4×4×4 k-mesh): 37 s (bands at 28 k-points) and 62 s (bands at 62 k-points) on 4 vCPUs (Intel Xeon).", "Our DFT code, r²SCAN+rVV10+SOC single point with band energies (7 atoms, 32 k-points, bands at 8 k-points): 68 s on 4 vCPUs (Intel Xeon).", "Our DFT code, r²SCAN+rVV10+SOC single point with band energies (7 atoms, 32 k-points, with a search for the band edges over many further k-points): 3.2 min on 16 vCPUs (Intel Xeon).", "Together these used 82 vCPU-minutes."]}}